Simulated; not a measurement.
{"formula": "TlCaLaBr6", "space_group": "P-31c", "property": "relaxed structure and formation energy", "method": {"name": "r²SCAN+rVV10", "program": "our DFT code"}, "notes": ["A learned potential took the relaxation's first steps, and DFT finished it. No distortion of lower symmetry was looked for, except any that an order of spins or orbitals brings, so the crystal may be unstable against one.", "The values with spin–orbit coupling rest on a further run, with no atom moved. All the others leave it out. In our tests on six compounds, our DFT code and VASP differed by 0.01 eV per atom on average in the coupling's effect on the formation energy.", "The hull is built from a list of measured and predicted phases of these elements, in the same method. Most of those were relaxed by a learned potential and then loosely by DFT, which in a few left the potential's cell as it was.", "Without spin–orbit coupling, which lowers free atoms of Tl, Pb, Bi and Po, the cohesive energy is too high.", "Our list of phases has no other structure of this formula, so none was compared.", "Without spin–orbit coupling, the gap in r²SCAN+rVV10 of a halide of Tl or Pb is typically about 10% too narrow.", "With spin–orbit coupling a gap in r²SCAN+rVV10 is usually too narrow, so it needn't be nearer the real one than the gap without."], "values": {"formation_energy_eV_per_atom": -1.947, "energy_above_hull_meV_per_atom": 67, "cohesive_energy_eV_per_atom": 3.91, "band_gap_eV": 3.71, "gap_is_direct": true, "least_direct_gap_eV": 3.71, "density_g_per_cm3": 4.27, "volume_Å3_per_atom": 37.3, "magnetic_order": "none", "formation_energy_with_spin_orbit_eV_per_atom": -1.925, "band_gap_with_spin_orbit_eV": 3.6, "least_direct_gap_with_spin_orbit_eV": 3.6, "dimensions_of_bonding": 3, "is_polar": false, "nearest_neighbours_Å": {"Ca–Br": 2.89, "La–Br": 2.94, "Tl–Br": 3.28}, "neighbours": {"Tl": "6 Br at 3.28 Å [TlBr₆ octahedron, angles 85 to 95°]", "Ca": "6 Br at 2.89 Å [CaBr₆ octahedron, angles 84 to 96°]", "La": "6 Br at 2.94 Å [LaBr₆ octahedron, angles 82 to 96°]", "Br": "1 Ca at 2.89 Å, 1 La at 2.94 Å and 1 Tl at 3.28 Å"}, "lowest_mixture_of_other_formulas": [{"formula": "TlCaBr3", "space_group": "Cmcm", "share_of_atoms": 0.556, "formation_energy_eV_per_atom": -1.785, "structure_is_from": "the Materials Project"}, {"formula": "LaBr3", "space_group": "P6_3/m", "share_of_atoms": 0.444, "formation_energy_eV_per_atom": -2.301, "structure_is_from": "the Materials Project"}], "energy_above_that_mixture_meV_per_atom": 67}, "structure": {"cell": {"a": 7.561, "c": 13.561}, "sites": [["Tl", "2b", 0, 0, 0], ["Ca", "2c", "1/3", "2/3", 0.25], ["La", "2d", "2/3", "1/3", 0.25], ["Br", "12i", 0.006, 0.3712, 0.128]], "relaxed_in": "r²SCAN+rVV10", "before_relaxation": {"source": "a calculated one from the Alexandria database", "space_group": "P-31c", "cell": {"a": 7.64, "c": 14.32}, "sites": [["Tl", "2b", 0, 0, 0], ["Ca", "2c", "1/3", "2/3", 0.25], ["La", "2d", "2/3", "1/3", 0.25], ["Br", "12i", 0.0037, 0.3682, 0.1346]]}}, "notes_on_the_results": {"notes": ["Through its 6 Br, Tl shares corners with 6 Ca and 6 La. Through its 6 Br, Ca shares edges with 3 La, and corners with 6 Tl. Through its 6 Br, La shares edges with 3 Ca, and corners with 6 Tl.", "The formation energy is relative to hcp Tl, fcc Ca, double hcp La and solid Br₂.", "No moments survive from a start with parallel spins.", "The band gap is direct, at Γ. The conduction bands are as low at M, to within 0.01 eV."], "on_the_method": {"known_error": "On compounds with a large volume per atom in our tests, it missed measured formation enthalpies by 0.06 eV per atom and volumes by 1.7% on average. Its competing phases and elements may have used any of our builds. Put on one zero, their energies agreed within 0.13 meV per atom in nine of ten, but about one magnetic run in fifty ended in another state."}}, "run_times": {"relaxation_and_ground_state": ["The learned potential PET-MAD, first guess at the structure, which DFT may not use (18 atoms): 13 s on 4 vCPUs (AMD EPYC).", "Our DFT code, r²SCAN+rVV10 single point, 2 runs (18 atoms): 21 s (12 k-points) and 40 s (18 k-points, spin-polarised) on 4 vCPUs (Intel Xeon).", "Our DFT code, r²SCAN+rVV10 relaxation, 2 runs (18 atoms): 9 s (75 k-points, 2 steps) and 13 s (18 k-points, 7 steps) on 16 vCPUs.", "Our DFT code, r²SCAN+rVV10 single point with band energies, 2 runs (18 atoms, 18 k-points): 7 s (bands at 21 k-points) and 9 s (bands at 30 k-points) on 16 vCPUs (AMD EPYC).", "Our DFT code, r²SCAN+rVV10+SOC single point with band energies, 2 runs (18 atoms, 12 k-points): 18 s (with a search for the band edges over many further k-points) and 46 s (bands at 8 k-points) on 16 vCPUs.", "Together these used 32 vCPU-minutes."]}}